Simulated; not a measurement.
{"material": "amorphous La₄₀Si₃₄B₂₆ oxynitride with 39% N", "family": "silicate glasses and oxynitrides", "design": {"base": "B", "second": "Si", "second_percent": 34, "third": "La", "third_percent": 40, "fourth": null, "fourth_percent": 0, "nitrogen": 39}, "nominal_atomic_percent": {"B": 10.84, "La": 16.68, "N": 22.73, "O": 35.56, "Si": 14.18}, "method": "One cell of this glass, which learned potentials quenched from the melt and DFT then relaxed. One cell's values scatter about the glass's. Springs kept the hot anions from pairing. So fast a quench leaves more disorder than a real glass has, and the composition may really crystallise or unmix. VASP then calculated the cells in r²SCAN+rVV10 at one k-point, without spin. A cell counts as relaxed if no force is over 0.15 eV/Å. A learned potential proposes how the ions follow a strain or a field, and directions in which it slides are pinned. That can leave one cell's modulus a fifth too high. The moduli are Voigt's averages, an upper bound. Neighbours are counted within 1.32 times the cation's usual distance to its three nearest anions, and their means are over the cations. The mean bond length averages each kind of bond's median. The formation energy is from the elements' crystals and molecules, whose runs had their own cutoff and k-meshes, with no correction. The electrons' responses are plain r²SCAN's. The spectrum is of independent electrons on a finer mesh, with the empty bands raised by HSE06's shift. Tauc's line is fitted where α is 30,000 to 200,000 per cm, and no gap is given where it ends well below the cells' lowest transitions. The index is at 633 nm, from ε∞ in a finite field, with that spectrum's dispersion.", "check_against_measurements": {"summary": "Against measurements on dense films and bulk glasses of oxides and oxynitrides, this method's mean error, and its root-mean-square error in a change, were: density 1% low and 5% (45 cases); Young's modulus 18% low and 21% (29 cases); index 1% high and 3% (34 cases); dielectric constant κ 3% low and 37% (76 cases); Tauc gap 13% low and 23% (31 cases, and 1 with no value). Over amorphous materials of all sorts, they were 1% high and 2% for 50 bond lengths, and 1% high and 13% for 53 coordination numbers. No formation energy or thermal conductivity was compared.", "properties": {"density": {"bar": "met", "least_change_taken_as_resolved": "12%"}, "Young's modulus": {"bar": "missed, with an error in a change of 21% (23% among films), against a bar of 11% and 64% for predicting no change", "least_change_taken_as_resolved": "26%"}, "refractive index": {"bar": "missed, with an error in a change of 4.1% among films, against a bar of 3.5% and 19% for predicting no change", "least_change_taken_as_resolved": "7%"}, "dielectric constant κ": {"bar": "missed, with an error in a change of 37% (45% among films), against a bar of 15% and 90% for predicting no change", "least_change_taken_as_resolved": "57%"}, "Tauc gap": {"bar": "missed, with an error in a change of 23%, against a bar of 9% and 39% for predicting no change", "least_change_taken_as_resolved": "26%"}, "mean bond length": {"bar": "missed, with an error in a change of 2.7% among films, against a bar of 2% and 22% for predicting no change", "least_change_taken_as_resolved": "4%"}, "mean coordination number": {"bar": "missed, with an error in a change of 13% (15% among films), against a bar of 10% and 69% for predicting no change", "least_change_taken_as_resolved": "17%"}}}, "atoms_in_the_cell": {"B": 10, "La": 16, "N": 22, "O": 34, "Si": 14}, "density_g_per_cm3": 4.643, "youngs_modulus_gpa": 93.589, "mean_coordination": 5.0, "mean_bond_length_angstrom": 2.154, "formation_energy_ev_per_atom": -2.478, "static_dielectric_constant": 15.459, "refractive_index": 2.001, "tauc_gap_ev": 4.352, "bulk_modulus_gpa": 83.859, "shear_modulus_gpa": 35.613, "electronic_dielectric_constant": 3.878, "hse06_gap_between_levels_at_gamma_ev": 4.055, "failures": [], "structure_from_the_learned_potential": {"cubic_cell_side_angstrom": 10.928, "positions_angstrom": {"B": [[2.779, 8.462, 0.915], [1.099, 8.666, 2.941], [10.512, 4.698, 0.733], [2.981, 2.402, 5.446], [0.865, 6.766, 10.877], [6.127, 2.274, 1.901], [8.671, 8.63, 0.862], [8.936, 9.441, 7.069], [2.651, 1.476, 10.446], [1.34, 3.416, 5.744]], "La": [[9.983, 3.314, 3.642], [2.223, 7.266, 8.264], [0.934, 3.361, 8.747], [2.957, 3.139, 2.476], [5.076, 4.075, 10.168], [0.114, 10.875, 1.12], [8.833, 6.492, 9.718], [6.394, 4.434, 5.023], [8.646, 2.746, 10.708], [5.959, 10.274, 0.424], [8.243, 10.778, 3.608], [6.026, 8.186, 7.66], [10.215, 7.704, 5.146], [0.577, 0.24, 5.008], [3.586, 7.255, 4.508], [8.837, 1.657, 7.102]], "N": [[9.209, 4.535, 1.331], [9.524, 3.705, 8.218], [2.697, 10.574, 7.788], [9.656, 8.985, 10.799], [1.405, 1.093, 9.876], [0.221, 4.163, 6.004], [2.573, 3.249, 6.588], [0.356, 5.964, 0.989], [1.756, 2.46, 4.659], [4.342, 1.924, 5.268], [5.072, 4.085, 7.103], [1.258, 7.296, 3.451], [5.542, 7.761, 2.932], [8.53, 8.94, 8.258], [9.387, 9.954, 5.964], [0.035, 9.535, 3.237], [2.881, 10.091, 4.712], [6.188, 6.906, 5.56], [5.02, 6.028, 0.714], [6.477, 1.938, 3.275], [8.469, 7.24, 1.088], [2.377, 9.139, 2.108]], "O": [[0.407, 1.147, 7.387], [4.463, 0.256, 2.823], [4.437, 7.007, 9.129], [9.062, 0.494, 9.459], [7.933, 9.679, 1.456], [6.712, 1.617, 0.788], [3.965, 8.538, 6.655], [6.179, 10.641, 4.807], [9.543, 1.479, 4.852], [4.578, 1.663, 8.127], [0.184, 9.828, 8.79], [6.409, 8.098, 10.242], [8.111, 8.323, 4.068], [9.699, 1.476, 1.983], [5.175, 3.202, 1.559], [9.6, 6.256, 7.029], [4.055, 8.593, 0.366], [3.055, 5.952, 6.41], [6.7, 2.11, 6.473], [7.249, 4.546, 10.013], [4.545, 5.275, 3.354], [2.88, 2.668, 0.114], [1.963, 0.778, 2.566], [7.102, 5.535, 2.759], [0.424, 6.539, 9.602], [8.592, 4.187, 5.602], [9.804, 6.047, 3.285], [5.348, 10.161, 8.796], [1.91, 7.715, 0.103], [3.755, 0.571, 10.261], [1.388, 8.698, 6.37], [0.049, 3.702, 10.885], [1.093, 4.551, 3.006], [2.89, 4.831, 8.714]], "Si": [[3.47, 4.585, 7.186], [6.648, 7.722, 4.202], [4.096, 0.205, 8.672], [5.517, 6.149, 2.318], [9.53, 9.847, 9.382], [2.783, 9.586, 6.313], [5.384, 0.935, 4.128], [1.147, 0.183, 8.467], [5.171, 2.404, 6.802], [0.515, 6.026, 2.69], [8.576, 5.947, 2.062], [5.019, 7.342, 10.616], [2.965, 10.516, 3.079], [9.698, 4.636, 6.784]]}}, "structure_relaxed_by_dft": {"cubic_cell_side_angstrom": 10.854, "positions_angstrom": {"B": [[2.746, 8.424, 0.872], [1.054, 8.649, 2.908], [10.459, 4.642, 0.766], [2.933, 2.404, 5.41], [0.857, 6.698, 10.78], [6.082, 2.278, 1.887], [8.629, 8.533, 0.861], [8.847, 9.399, 7.023], [2.662, 1.437, 10.385], [1.325, 3.446, 5.736]], "La": [[9.95, 3.308, 3.643], [2.198, 7.274, 8.222], [0.963, 3.355, 8.758], [2.927, 3.148, 2.424], [5.031, 4.002, 10.068], [0.08, 10.809, 1.073], [8.749, 6.372, 9.632], [6.343, 4.393, 4.982], [8.607, 2.696, 10.642], [5.961, 10.21, 0.37], [8.202, 10.71, 3.591], [6.026, 8.103, 7.583], [10.126, 7.652, 5.14], [0.562, 0.242, 4.98], [3.537, 7.206, 4.46], [8.783, 1.638, 7.073]], "N": [[9.147, 4.486, 1.329], [9.484, 3.684, 8.238], [2.707, 10.486, 7.741], [9.643, 8.835, 10.738], [1.407, 1.053, 9.841], [0.238, 4.246, 5.996], [2.549, 3.243, 6.576], [0.341, 5.936, 0.984], [1.697, 2.483, 4.634], [4.301, 1.92, 5.232], [5.057, 4.073, 7.083], [1.222, 7.296, 3.44], [5.48, 7.686, 2.89], [8.466, 8.873, 8.208], [9.281, 9.914, 5.911], [10.84, 9.512, 3.208], [2.863, 10.07, 4.64], [6.156, 6.828, 5.496], [4.929, 5.956, 0.681], [6.445, 1.927, 3.249], [8.347, 7.169, 1.089], [2.329, 9.105, 2.055]], "O": [[0.413, 1.122, 7.351], [4.438, 0.29, 2.743], [4.402, 6.989, 9.032], [9.058, 0.446, 9.452], [7.931, 9.636, 1.427], [6.64, 1.632, 0.741], [3.974, 8.5, 6.56], [6.101, 10.528, 4.745], [9.48, 1.492, 4.854], [4.519, 1.687, 8.112], [0.231, 9.696, 8.743], [6.389, 8.022, 10.17], [8.058, 8.257, 4.011], [9.632, 1.487, 1.99], [5.14, 3.223, 1.573], [9.451, 6.228, 7.03], [4.036, 8.553, 0.345], [3.031, 5.94, 6.376], [6.642, 2.036, 6.464], [7.207, 4.495, 9.952], [4.455, 5.215, 3.327], [2.918, 2.66, 0.053], [1.949, 0.826, 2.489], [7.016, 5.441, 2.733], [0.446, 6.4, 9.503], [8.527, 4.113, 5.622], [9.714, 6.0, 3.276], [5.396, 10.127, 8.698], [1.895, 7.662, 0.051], [3.756, 0.513, 10.215], [1.383, 8.671, 6.289], [0.115, 3.609, 0.062], [1.111, 4.565, 3.012], [2.886, 4.824, 8.688]], "Si": [[3.455, 4.58, 7.159], [6.592, 7.67, 4.145], [4.098, 0.194, 8.618], [5.443, 6.074, 2.278], [9.497, 9.708, 9.336], [2.795, 9.55, 6.235], [5.339, 0.932, 4.087], [1.16, 0.157, 8.427], [5.12, 2.395, 6.766], [0.502, 6.021, 2.678], [8.489, 5.884, 2.052], [4.978, 7.289, 10.531], [2.938, 10.479, 3.004], [9.63, 4.61, 6.79]]}}, "run_times": ["melt and quench on the learned potential PET-MAD-S 1.6 (with VASP's single points, to correct its pressure), 6 runs (96 to 103 atoms): 4,363 to 9,505 s each on 4 vCPUs (AMD EPYC, Intel Xeon).", "r²SCAN+rVV10 relaxation in VASP, 6 runs (96 to 103 atoms): 342 to 4,181 s each on 16 vCPUs (AMD EPYC, Intel Xeon).", "r²SCAN response to a field in VASP, 4 runs (96 to 103 atoms): 1,215 to 2,589 s each on 16 vCPUs (AMD EPYC, Intel Xeon).", "r²SCAN+rVV10 force constants in VASP, 4 runs (96 to 103 atoms): 851 to 1,412 s each on 16 vCPUs (AMD EPYC).", "r²SCAN+rVV10 elastic constants in VASP, 5 runs (96 to 101 atoms): 1,170 to 1,934 s each on 16 vCPUs (AMD EPYC).", "HSE06 levels in VASP, 4 runs (96 to 103 atoms): 173 to 331 s each on 16 vCPUs (AMD EPYC).", "r²SCAN optical spectrum in VASP, 4 runs (96 to 103 atoms): 774 to 1,358 s each on 16 vCPUs (AMD EPYC).", "r²SCAN+rVV10 elastic constants in VASP, with no result: 1,591 s on 16 vCPUs (AMD EPYC).", "a step, with no result: 3,695 s on 16 vCPUs (AMD EPYC)."]}